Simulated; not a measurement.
{"step": "CCN* → C2* + N*", "face": "RuAl(100)", "about": "Part of a survey of atoms and small clusters of C, B, Si and P, some with N or O, which a precursor or co-reactant might leave in the thermal atomic layer deposition of RuAl on itself. The slab was cut from the crystal at rev-vdW-DF2's lattice (a = 2.993 Å), and is 8.8 Å thick, with its lowest 57% of atoms held and Al outermost. In rev-vdW-DF2 it had the lowest surface energy of 8 endings of 5 low-index faces that aren't polar, each in its smallest cell, at chemical potentials midway between those of the film's equilibria with its two neighbouring solids. In rev-vdW-DF2's tests of this slab with Cl, CO and an adatom, a finer k-mesh than the energies' moved an energy of adsorption by up to 0.02 eV (0.9%), a wider cell (where the site was the same) by 0.02 eV (0.9%), and more held layers by 0.02 eV (1.2%), where the percentages are of those energies' mean size.", "method": "Plane-wave PAW DFT in our DFT code. rev-vdW-DF2 made the structures and vibrations, from starts that learned potentials proposed, and r²SCAN+rVV10, optB88-vdW and RPBE are single points on those structures. optB88-vdW is close kin to rev-vdW-DF2, so their agreement shows little, and RPBE has no dispersion, so it binds large fragments too weakly. A star marks what is adsorbed. Each fragment is alone in its cell on a clean face, where a film that grows is crowded and rough. Energies are electronic, with no zero-point energy unless they say so. The slab is Al48Ru36, with its lowest 48 atoms held, in a cell of 1.07 nm² by 25 Å, with a dipole correction. Its k-mesh is 2×2 shifted for structures and 3×3 for energies, which are extrapolated from a Gaussian smearing of 0.2 eV. Each energy had a search for lower electronic states. rev-vdW-DF2's also tested for a magnet, and the other methods have spin only where it found one. Wavenumbers are with the slab held still, so by the reduced mass the stretch of a bond to one of its atoms is too low, by up to about half where that atom is much the lighter. Reactants and products are each at their lowest found, and apart, from runs that aren't among those timed here. Atoms count as bonded within 1.22 times the sum of their covalent radii plus 0.1 Å, and hollows of different stacking aren't told apart.", "search": "The learned potential PET-MAD began 18 scans and 40 guesses with the bonds half made, and refined the lowest, which it also tried at 24 other places. Another learned potential climbed from 32 copies of the lowest tops. DFT tried 4 of the lowest paths, and a lower one may exist. Moves between sites and conformers are taken to be faster than the step. One calculator jumped between all these structures, which is the likely cause of any warning on its trajectory's energy.", "known_errors": ["Against 15 barriers of small molecules on Ru, Rh, Ir and NiAl, derived from measurements (three are those of functionals that match molecular beams, one of them RPBE), the mean absolute error was 0.41 eV (46% of the mean size) in rev-vdW-DF2, 0.50 (55%) in r²SCAN+rVV10, 0.35 (39%) in optB88-vdW and 0.16 (18%) in RPBE. On average rev-vdW-DF2 put the 7 from the gas 0.56 eV (77%) too low, the 5 splittings on the surface 0.29 eV (31%) too low and the 3 recombinations 0.28 eV (22%) too high. In rev-vdW-DF2, 29 differences between them of over 0.2 eV (0.87 on average) were 58% off, and 86% had the right sign. So rev-vdW-DF2 missed our pass mark (0.2 eV and 25%, with differences under 50% off and 85% right in sign). RPBE met it. Trends between faces are barely tested. No measured case had a halogen, a precursor or a large ligand, or was on Mo or a silicide.", "No measured case had B, Si, P, a bare cluster or a C–C scission, and the error in an energy of formation grows with each atom.", "A random 162 steps were searched again on PET-MAD alone, about three times as hard and from another seed. In rev-vdW-DF2 its top was over 0.1 eV lower (about 14% of a typical barrier) in 24, and that much higher in 11. Only 10 of the lower ones were converged saddles that lead to the products, and those were at most 0.5 eV lower.", "As a test of the program alone, VASP made r²SCAN+rVV10 single points on the same structures for 1099 steps of smaller fragments without spin. Its barriers differed from our DFT code's by a mean 0.004 eV (0.6% of their mean size), and by at most 0.03."], "outcome": "The top is a saddle that was converged on DFT's forces, with a negative curvature along its mode. DFT relaxations from its two sides gave the structures before and after it. Those could stop at 0.05 eV/Å, so either may be a shelf and no true minimum.", "top_above_the_reactants_eV": {"rev-vdW-DF2": 2.38, "r²SCAN+rVV10": 2.59, "optB88-vdW": 2.4, "RPBE": 2.62, "range": "0.24 eV, 10% of their mean size (0.21 eV without RPBE)"}, "reaction_energy_eV": {"rev-vdW-DF2": 0.41, "r²SCAN+rVV10": 0.42, "optB88-vdW": 0.38, "RPBE": 0.57, "range": "0.19 eV, 43% of their mean size (0.04 eV without RPBE)", "signs": "agree"}, "rates": {"about": "By transition-state theory, at kT/h over the highest in free energy of the top and the two sides, with no tunnelling, diffusion or count of equivalent paths. Where two fragments meet, a constant is per site, and is to be multiplied by both coverages. The adsorbate's atoms vibrate harmonically on a rigid slab, with imaginary modes and those under 50 cm⁻¹ raised to that, which understates the entropy of what is loosely bound.", "°C": [200, 300, 400], "forward": {"rev-vdW-DF2_zero_point_change_to_the_top_eV": -0.09, "rev-vdW-DF2_prefactor_over_the_top_at_300_°C_per_s": "5.0e+12", "log10_rate_constant_per_s": {"rev-vdW-DF2": [-11.7, -7.4, -4.4], "r²SCAN+rVV10": [-13.9, -9.3, -5.9], "optB88-vdW": [-11.9, -7.6, -4.5], "RPBE": [-14.3, -9.6, -6.2], "range": [2.6, 2.2, 1.8], "range_without_RPBE": [2.2, 1.9, 1.5]}}, "backward": {"rev-vdW-DF2_zero_point_change_to_the_top_eV": -0.01, "rev-vdW-DF2_prefactor_over_the_top_at_300_°C_per_s": "3.5e+12", "log10_rate_constant_per_s": {"rev-vdW-DF2": [-8.3, -4.6, -2.1], "r²SCAN+rVV10": [-10.4, -6.4, -3.6], "optB88-vdW": [-8.8, -5.0, -2.4], "RPBE": [-9.2, -5.4, -2.7], "range": [2.1, 1.8, 1.5], "range_without_RPBE": [2.1, 1.8, 1.5]}}}, "in_rev-vdW-DF2": {"apart": {"CCN*": "C to 2 Al; C to 1 Al; N to 1 Al", "C2*": "C to 2 Al (×2)", "N*": "N to 4 Al and 1 Ru"}, "along_the_path": {"before": {"eV_against_the_top_on_the_structures_mesh": -0.41, "parting_C2–N3_Å": 1.39, "bonded": "C to 4 Al and 1 Ru; C to 2 Al; N to 2 Al"}, "top": {"eV_against_the_top_on_the_structures_mesh": 0.0, "parting_C2–N3_Å": 1.82, "bonded": "C to 3 Al and 1 Ru; C to 2 Al; N to 2 Al and 1 Ru"}, "after": {"eV_against_the_top_on_the_structures_mesh": -1.8, "parting_C2–N3_Å": 3.02, "bonded": "C to 2 Al and 1 Ru (×2); N to 4 Al and 1 Ru"}}, "at_the_top": {"bonds_to_the_slab_Å": {"C1–Al(s)": [2.0, 2.18, 2.53], "C1–Ru(s)": [2.4], "C2–Al(s)": [1.89, 2.32], "N3–Al(s)": [1.83, 2.03], "N3–Ru(s)": [2.38]}, "own_bonds_Å": {"C1–C2": 1.37, "C2–N3": 1.82}, "bader_charge_e": -3.51, "bader_charges_e": {"C1": -1.26, "C2": -0.68, "N3": -1.57}, "work_function_eV": {"clean": 3.36, "with_it": 4.01}, "d_band_centre_of_the_bonded_atoms_when_clean_eV": -1.24, "largest_move_of_a_slab_atom_Å": 0.31, "wavenumbers_cm-1": "412i 208 257 346 391 441 562 657 1304", "structure_Å": "C1 0.00 0.00 1.10; C2 1.12 0.79 1.09; N3 1.25 2.59 0.95; Ru(s) 0.38 0.18 -1.26; Al(s) -1.73 -0.25 0.13; Al(s) 0.69 -1.84 0.16; Al(s) -0.32 2.29 0.06; Al(s) 2.69 0.47 0.08; Ru(s) 1.95 2.58 -1.32; Al(s) 1.52 4.46 0.20"}}, "run_times": ["a search for a fragment's poses with the learned potential PET-MAD (87 atoms): 554 s on 16 vCPUs (Intel Xeon).", "a search for a step's saddles with the learned potential PET-MAD (87 atoms): 383 s on 16 vCPUs (AMD EPYC).", "rev-vdW-DF2 search for a saddle and its ends in our DFT code, with the learned potential PET-MAD choosing the steps, 2 runs (87 atoms): 483 to 2,645 s each on 16 vCPUs (Intel Xeon).", "rev-vdW-DF2 relaxation of a slab in our DFT code (84 atoms): 28 s on 16 vCPUs (AMD EPYC).", "rev-vdW-DF2 single point on a slab in our DFT code, with a search for lower electronic states, 3 runs (84 to 87 atoms): 19 to 275 s each on 16 vCPUs (AMD EPYC, Intel Xeon).", "r²SCAN+rVV10 single point on a slab in our DFT code, with a search for lower electronic states, 2 runs (84 to 87 atoms): 89 to 104 s each on 16 vCPUs (AMD EPYC).", "optB88-vdW single point on a slab in our DFT code, with a search for lower electronic states, 2 runs (84 to 87 atoms): 36 to 42 s each on 16 vCPUs (AMD EPYC).", "RPBE single point on a slab in our DFT code, with a search for lower electronic states, 2 runs (84 to 87 atoms): 21 to 32 s each on 16 vCPUs (AMD EPYC).", "searches for saddles and their ends with a learned potential, and not DFT (87 atoms): 21 s on one shared H100.", "rev-vdW-DF2 force constants of an adsorbate by finite differences in our DFT code (87 atoms): 243 s on 16 vCPUs (AMD EPYC)."]}